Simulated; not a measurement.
{"step": "RuH2(PF3)4* → RuH2(PF3)3* + PF3*", "covered_by": "O*, 12 in the cell, or 7.5 a nm²", "face": "Ru(0001)", "about": "Part of a network of reactions for the thermal atomic layer deposition of Ru on itself. The slab was cut from the crystal at rev-vdW-DF2's lattice (a = 2.711, c = 4.276 Å), and is 6.4 Å thick, with its lowest 50% of atoms held. In rev-vdW-DF2's tests of this slab with Cl, CO and an adatom, a finer k-mesh than the energies' moved an energy of adsorption by up to 0.01 eV (0.5%), a wider cell (where the site was the same) by 0.01 eV (0.6%), and more held layers by 0.07 eV (3.3%), where the percentages are of those energies' mean size.", "method": "Plane-wave PAW DFT in our DFT code. rev-vdW-DF2 made the structures and vibrations, from starts that learned potentials proposed, and r²SCAN+rVV10, optB88-vdW and RPBE are single points on those structures. optB88-vdW is close kin to rev-vdW-DF2, so their agreement shows little. RPBE has no dispersion, so it binds large fragments too weakly, to the slab and to each other. A star marks what is adsorbed. Energies are electronic, with no zero-point energy unless they say so. PET-MAD ran with D3 dispersion. The slab is Ru100, with its lowest 50 atoms held, in a cell of 1.59 nm² by 25 Å, with a dipole correction. Its k-mesh is 2×2 shifted for structures and 3×3 shifted for energies, which are extrapolated from a Gaussian smearing of 0.2 eV. Each energy had a search for lower electronic states. rev-vdW-DF2's also tested for a magnet, and the other methods have spin only where it found one. In a bond or a structure the slab's atoms are marked (s) and the layer's (l), and z is from the slab's highest atom under the layer alone. Atoms count as bonded within 1.22 times the sum of their covalent radii plus 0.1 Å, and hollows of different stacking aren't told apart. Wavenumbers are with the slab held still, so by the reduced mass the stretch of a bond to one of its atoms is too low, by up to about half where that atom is much the lighter. The layer is held still too, so the stretch of a heavy atom's bond to one of its light atoms can be several times too low. The layer's copies are spectators, and whatever the equation names is added to them. Every structure has that same count, which stay whole on the slab but are arranged anew, and its energy is taken against the layer alone, as its own search arranged it, which needn't be the lowest way. What is added can squeeze the spectators into the rest of a small cell, which can cost more than on a wide face at this coverage. Only a metal atom that is added, bare or in a complex, may bond to spectators, and not if one of its ligands is their like. Any other bond to one counts as another species, and so as another step. Whether such a layer would form, or last at a process's temperature, isn't tested here. Each reactant and product is at its lowest found, in a cell of its own with the whole layer. But RuH2(PF3)4* was sought by landing the free molecule, so a lower form may lie behind a barrier. A path may pass through such a form, and the values still count from the given one.", "the_layer_alone_in_rev-vdW-DF2": {"copies_by_their_bonds": {"O to 3 Ru": 12}}, "search": "The learned potential PET-MAD began 18 scans and 40 guesses with the bonds half made, tried tops in 80 further arrangements of the spectators, and refined the lowest. DFT tried 3 of its lowest paths, and a lower one may exist. Moves between sites, of the spectators too, are taken to be faster than the step.", "known_errors": ["Against 15 barriers of small molecules on Ru, Rh, Ir and NiAl, derived from measurements (three are those of functionals that match molecular beams, one of them RPBE), the mean absolute error was 0.41 eV (46% of the mean size) in rev-vdW-DF2, 0.50 (55%) in r²SCAN+rVV10, 0.35 (39%) in optB88-vdW and 0.16 (18%) in RPBE. On average rev-vdW-DF2 put the 7 from the gas 0.56 eV (77%) too low, the 5 splittings on the surface 0.29 eV (31%) too low and the 3 recombinations 0.28 eV (22%) too high. In rev-vdW-DF2, 29 differences between them of over 0.2 eV (0.87 on average) were 58% off, and 86% had the right sign. So rev-vdW-DF2 missed our pass mark (0.2 eV and 25%, with differences under 50% off and 85% right in sign). RPBE met it. Trends between faces are barely tested. No measured case had a halogen, a precursor or a large ligand, or was on Mo or a silicide.", "In all 26 whole reactions that were checked against tabulated enthalpies (of metal halides, carbonyls and RuO₄), all four methods put the way from the gaseous precursor to the film too far uphill, by a mean 1.6 to 1.9 eV a molecule (47% to 57% of the mean size). Their spread doesn't show this error, and how it's shared among the steps is unknown.", "That check is of clean faces. Among spectators only two values were checked, water's binding among O on Ru and CO's barrier to burning among O on Rh (with 0.44 of a layer, against the measured 0.5), and the mean absolute error was 0.18 eV (20% of the mean size) in rev-vdW-DF2, 0.33 (37%) in r²SCAN+rVV10, 0.18 (21%) in optB88-vdW and 0.27 (30%) in RPBE. These are too few for a pass.", "A lower arrangement may exist. A fragment that is no step's reactant has seldom had such a start.", "Of 161 random states and tops on covered faces, a search twice as long from another seed found one lower by over 0.1 eV for 29 (18%), by 1.12 eV at most, and only a higher one for 25. It found one for 1 of the 2 that had none.", "In 14 random cases with no spin in the narrower cells, VASP's r²SCAN+rVV10 gave the saddles' heights over their two ends within 0.008 eV of this program's on average (1.0% of their mean size), and 0.04 eV at worst."], "outcome": "The top is a saddle that was converged on DFT's forces, with a negative curvature along its mode. DFT relaxations from its two sides gave the structures before and after it. Those could stop at 0.05 eV/Å, so either may be a shelf and no true minimum. The Ru–P distance is already 3.22 Å in the minimum before this saddle, which is past what counts as a bond. ", "top_above_the_reactants_eV": {"covered": {"rev-vdW-DF2": 0.23, "r²SCAN+rVV10": 0.26, "optB88-vdW": 0.21, "RPBE": 0.07, "range": "0.19 eV, 99% of their mean size (0.05 eV without RPBE)"}}, "top_above_the_free_molecule_eV": {"covered": {"rev-vdW-DF2": -0.83, "r²SCAN+rVV10": -1.53, "optB88-vdW": -0.94, "RPBE": 1.73, "range": "3.26 eV, 259% of their mean size (0.70 eV without RPBE)", "signs": "differ, but only by RPBE's"}}, "entrance": "PET-MAD pressed the molecule through the layer onto the slab and lifted it off in several ways, and DFT relaxed only the highest point of the lowest one or two, with the height of its centre held and springs that keep its bonds from stretching far, which can raise it. A point whose layer then moved by over 0.8 Å is passed over, so the easiest way in may be lower. It lay 3.7 Å from the slab, and at -0.24 eV against the free molecule in rev-vdW-DF2. So no clear barrier over the gas was seen, but the potential may hide one further in.", "rates": {"about": "By transition-state theory, at kT/h over the highest in free energy of the top and the two sides, with no tunnelling, diffusion or count of equivalent paths. Where two fragments meet, a constant is per site, and is to be multiplied by both coverages. The adsorbate's atoms vibrate harmonically on a rigid slab, with imaginary modes and those under 50 cm⁻¹ raised to that, which understates the entropy of what is loosely bound. They leave out the layer's own vibrations and the entropy of its arrangements. The products apart have no energy here, so no rise to them is counted.", "°C": [200, 300, 400], "forward": {"rev-vdW-DF2_zero_point_change_to_the_top_eV": 0.02, "rev-vdW-DF2_prefactor_over_the_top_at_300_°C_per_s": "2.9e+12", "log10_rate_constant_per_s": {"rev-vdW-DF2": [9.8, 10.3, 10.6], "r²SCAN+rVV10": [9.6, 10.1, 10.4], "optB88-vdW": [10.1, 10.5, 10.8], "RPBE": [11.5, 11.7, 11.8], "range": [1.9, 1.6, 1.4], "range_without_RPBE": [0.5, 0.4, 0.4]}}, "from_the_gas": {"about": "Of an ideal gas that is trapped at every collision, and then either leaves or takes this step, on 15 sites a nm². It assumes a free way to where the path begins, which may be a ready hole in the layer, so the real chance may be orders of magnitude lower.", "collisions_per_site_and_s_at_10_Pa": [3800.0, 3400.0, 3200.0], "log10_chance_per_collision_if_the_way_in_is_free": {"rev-vdW-DF2": [0.0, -0.4, -1.2], "r²SCAN+rVV10": [0.0, 0.0, 0.0], "optB88-vdW": [0.0, -0.1, -0.5], "RPBE": [-25.9, -22.6, -20.3], "range": [25.9, 22.6, 20.3], "range_without_RPBE": [0.0, 0.4, 1.2]}}}, "in_rev-vdW-DF2": {"apart": {"RuH2(PF3)4*": "Ru to 3 Ru; F to 1 Ru; P to 2 Ru; H to 1 Ru; H to 2 Ru", "PF3*": "P to 1 Ru"}, "along_the_path": {"before": {"eV_against_the_top_on_the_structures_mesh": -0.29, "parting_Ru1–P15_Å": 3.22, "bonded": "Ru to 3 Ru; F to 1 Ru; P to 2 Ru; H to 2 Ru; H to 1 Ru"}, "top": {"eV_against_the_top_on_the_structures_mesh": 0.0, "parting_Ru1–P15_Å": 3.62, "bonded": "Ru to 2 Ru; P to 2 Ru; H to 2 Ru (×2)"}, "after": {"eV_against_the_top_on_the_structures_mesh": -1.31, "parting_Ru1–P15_Å": 4.97, "bonded": "Ru to 3 Ru; P to 1 Ru; H to 1 Ru; H to 3 Ru"}}, "at_the_top": {"bonds_to_the_slab_Å": {"Ru1–Ru(s)": [2.7, 3.05], "P15–Ru(s)": [2.21, 2.81], "H18–Ru(s)": [1.89, 1.9], "H19–Ru(s)": [1.86, 1.9]}, "own_bonds_Å": {"Ru1–P3": 2.26, "F2–P3": 1.57, "P3–F4": 1.57, "P3–F5": 1.57, "Ru1–P7": 2.19, "F6–P7": 1.56, "P7–F8": 1.58, "P7–F9": 1.56, "Ru1–P11": 2.26, "F10–P11": 1.57, "P11–F12": 1.57, "P11–F13": 1.56, "F14–P15": 1.61, "P15–F16": 1.59, "P15–F17": 1.59, "Ru1–H18": 1.76}, "bader_charge_e": -0.15, "bader_charges_e": {"Ru1": 0.12, "F2": -0.78, "P3": 2.44, "F4": -0.78, "F5": -0.78, "F6": -0.79, "P7": 2.46, "F8": -0.79, "F9": -0.79, "F10": -0.78, "P11": 2.44, "F12": -0.78, "F13": -0.78, "F14": -0.79, "P15": 2.24, "F16": -0.79, "F17": -0.8}, "work_function_eV": {"the_layer_alone": 6.06, "with_it": 5.8}, "wavenumbers_cm-1": "26i 25 36 43 52 60 64 76 82 84 94 96 115 126 138 161 178 181 184 191 197 201 204 209 262 275 301 339 346 356 357 360 365 376 386 454 479 484 493 512 726 741 743 773 785 794 812 815 837 839 857 861 872 880 888 1106 1459", "to_the_nearest_spectators_Å": ["H18–O(l) 2.30", "F9–O(l) 2.63", "F13–O(l) 2.73"], "structure_Å": "Ru1 0.00 0.00 2.41; F2 -2.11 -2.33 3.66; P3 -0.75 -1.57 3.84; F4 0.18 -2.83 4.00; F5 -0.91 -1.21 5.36; F6 2.87 -1.48 3.11; P7 1.95 -0.24 3.38; F8 1.88 -0.37 4.96; F9 3.02 0.90 3.34; F10 1.01 2.77 3.89; P11 -0.24 1.83 3.70; F12 -0.56 1.60 5.22; F13 -1.32 2.93 3.41; F14 -5.02 1.13 2.39; P15 -3.58 0.45 2.16; F16 -4.05 -1.01 2.60; F17 -3.04 0.87 3.59; H18 0.28 -1.34 1.30; H19 -0.90 1.36 1.12; Ru(s) -1.07 -1.53 -0.01; Ru(s) 0.32 0.79 -0.16; Ru(s) -5.15 0.78 -0.15; Ru(s) -2.47 0.70 0.28; Ru(s) 1.65 -1.48 0.00; O(l) 1.68 -3.16 1.15; O(l) 4.27 1.53 1.12; O(l) -2.42 4.02 1.17"}}, "notes": ["On the clean face's lowest proposed path DFT found no saddle, as it only falls towards the products, so there is no top to compare.", "Past the top further bonds part, to give RuH(PF3)3* + PF3* + H*, so the path doesn't end at the equation's products.", "In RPBE the reactant lies above the free molecule at this structure, so barriers and rates from that state mean little there."], "doubts": ["Some of these results are doubtful; see the notes after them."], "notes_on_the_results": {"doubts": ["In rev-vdW-DF2 2 of 7 starts of RuH2(PF3)4* didn't stay as they were. The lowest of those became RuH2(PF3)3* + PF3*, 0.04 eV below the given state, which may be short-lived.", "On PET-MAD 15 of 56 starts of RuH2(PF3)4* broke up, so it may split where it reaches the slab, as most of those starts put it in a ready hole in the layer. Its state is only the lowest that stayed whole."]}, "run_times": ["a search for a fragment's layers with the learned potential PET-MAD (137 atoms): 3,325 s on 16 vCPUs (AMD EPYC).", "anneals by molecular dynamics, and relaxations with a learned potential, and not DFT (112 atoms): 113 s on one shared H100.", "relaxations with a learned potential, and not DFT (112 atoms): 1 s on one shared H100.", "rev-vdW-DF2 relaxation of a slab in our DFT code, 4 runs (112 atoms): 83 to 99 s each on 16 vCPUs (AMD EPYC).", "rev-vdW-DF2 single point on a slab in our DFT code, with a search for lower electronic states, 4 runs (112 to 131 atoms): 46 to 923 s each on 16 vCPUs (AMD EPYC).", "a search for a fragment's poses with the learned potential PET-MAD (119 atoms): 2,589 s on 16 vCPUs (AMD EPYC).", "a search for a step's saddles with the learned potential PET-MAD, 2 runs (119 to 131 atoms): 1,788 to 3,068 s each on 16 vCPUs (AMD EPYC).", "a search for a fragment's poses among spectators with the learned potential PET-MAD (131 atoms): 2,131 s on 16 vCPUs (Intel Xeon).", "rev-vdW-DF2 search for a saddle and its ends in our DFT code, with the learned potential PET-MAD choosing the steps, 4 runs (131 atoms): 894 to 6,721 s each on 16 vCPUs (AMD EPYC, Intel Xeon).", "r²SCAN+rVV10 single point on a slab in our DFT code, with a search for lower electronic states, 2 runs (112 to 131 atoms): 363 to 411 s each on 16 vCPUs (AMD EPYC).", "optB88-vdW single point on a slab in our DFT code, with a search for lower electronic states, 2 runs (112 to 131 atoms): 110 to 175 s each on 16 vCPUs (AMD EPYC, Intel Xeon).", "RPBE single point on a slab in our DFT code, with a search for lower electronic states, 2 runs (112 to 131 atoms): 75 to 110 s each on 16 vCPUs (AMD EPYC).", "rev-vdW-DF2 force constants of an adsorbate by finite differences in our DFT code, 4 runs (131 atoms): 840 to 3,471 s each on 16 vCPUs (AMD EPYC, Intel Xeon)."]}